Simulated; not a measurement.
{"formula": "FeNi7", "space_group": "Fm-3m", "property": "relaxed structure and formation energy", "method": {"name": "r²SCAN", "program": "dft", "known_error": "On magnetic metals in our tests, it missed measured formation enthalpies by 0.08 eV per atom and volumes by 2% on average. Its competing phases and elements may have used one too. Put on one zero, their energies agreed within 0.13 meV per atom in nine of ten, but about one magnetic run in fifty ended in another state."}, "notes": ["A learned potential took the relaxation's first steps, and DFT finished it. No distortion of lower symmetry was looked for, except any that an order of spins or orbitals brings, so the crystal may be unstable against one.", "The hull is built from a list of measured and predicted phases of these elements, in the same method. Most of those were relaxed by a learned potential and then loosely by DFT, which in a few left the potential's cell as it was.", "In our tests the cohesive energies of 22 transition metals missed by 0.4 eV per atom on average, and a compound carries its elements' errors in proportion.", "The states at the Fermi level are averaged over about 0.1 eV.", "A label such as Ni1 counts that element's sites, in the structure's order.", "The formation energy is relative to ferromagnetic bcc Fe and ferromagnetic fcc Ni.", "Our list of phases has no other structure of this formula, so none was compared.", "r²SCAN puts the magnetic metals Cr, Fe and Co too low in energy beside many of their compounds, so one that has been made can seem unstable, most of all where that element is among its competing phases. In our tests, the formation energies of CoSb, Co₂P, Zr₂Co, HfCo₂, FeGe, FeSi and Cr₃Si lay about 0.1 to 0.2 eV per atom above measured ones, but those of Pt's alloys with Cr or Fe (CrPt₃, FePt, FePt₃ and Fe₃Pt) lay about as far below.", "r²SCAN can give a metal moments that are too large, or that the real one lacks, and can choose the wrong order."], "structure": {"cell": {"a": 6.991}, "sites": [["Fe", "4a", 0, 0, 0], ["Ni", "4b", 0.5, 0.5, 0.5], ["Ni", "24d", 0, 0.25, 0.25]], "relaxed_in": "r²SCAN", "before_relaxation": {"source": "a calculated one from the Alexandria database", "space_group": "Fm-3m", "cell": {"a": 7.066}, "sites": [["Fe", "4a", 0, 0, 0], ["Ni", "4b", 0.5, 0.5, 0.5], ["Ni", "24d", 0, 0.25, 0.25]]}}, "values": {"formation_energy_eV_per_atom": -0.051, "energy_above_hull_meV_per_atom": 17, "cohesive_energy_eV_per_atom": 4.71, "band_gap_eV": 0.0, "states_at_fermi_level_per_eV_per_atom": 0.85, "unenhanced_sommerfeld_coefficient_mJ_per_K2_per_mol_of_atoms": 2.01, "density_g_per_cm3": 9.07, "volume_Å3_per_atom": 10.68, "magnetic_order": "ferromagnetic", "kind_of_order_is_decided_in_this_method": true, "net_moment_μB_per_formula_unit": 7.98, "dimensions_of_bonding": 3, "is_polar": false, "nearest_neighbours_Å": {"Fe–Ni": 2.47, "Ni–Ni": 2.47}, "neighbours": {"Fe": "12 Ni at 2.47 Å [cuboctahedron]", "Ni1": "12 Ni at 2.47 Å [cuboctahedron]", "Ni2": "2 Fe at 2.47 Å and 10 Ni at 2.47 Å [cuboctahedron]"}, "lowest_mixture_of_other_formulas": [{"formula": "FeNi8", "space_group": "I4/mmm", "share_of_atoms": 0.9, "formation_energy_eV_per_atom": -0.06, "structure_is_from": "Alexandria"}, {"formula": "FeNi3", "space_group": "Pm-3m", "share_of_atoms": 0.1, "formation_energy_eV_per_atom": -0.13, "structure_is_from": "the Materials Project"}], "energy_above_that_mixture_meV_per_atom": 17}, "notes_on_the_results": {"notes": ["The relaxed crystal is itself among the listed phases, one from Alexandria."]}, "run_times": {"relaxation_and_ground_state": ["The learned potential PET-OMat, first guess at the structure, which DFT may not use (8 atoms): 8 s on 4 vCPUs (AMD EPYC).", "r²SCAN single point, 5 runs (8 atoms): from 5 s (5×5×5 k-mesh, spin-polarised) to 13 s (1,024 k-points, spin-polarised) on 4 vCPUs (AMD EPYC), summing to 38 s.", "r²SCAN single point, 3 runs (spin-polarised): from 19 s (16 atoms, 500 k-points) to 68 s (32 atoms, 256 k-points) on 16 vCPUs (AMD EPYC), summing to 2.1 min.", "r²SCAN relaxation (8 atoms, 432 k-points, spin-polarised, 5 steps): 11 s on 4 vCPUs (AMD EPYC).", "r²SCAN relaxation, 2 runs (spin-polarised): 26 s (16 atoms, 256 k-points, 5 steps) and 60 s (32 atoms, 128 k-points, 6 steps) on 16 vCPUs (AMD EPYC).", "r²SCAN single point (16 atoms, 256 k-points, spin-polarised, light settings): 38 s on 4 vCPUs (AMD EPYC).", "r²SCAN single point, 2 runs (spin-polarised, light settings): 12 s (16 atoms, 256 k-points) and 44 s (32 atoms, 128 k-points) on 16 vCPUs (AMD EPYC).", "r²SCAN single point with band energies (8 atoms, 1,024 k-points, bands at 96 k-points, spin-polarised): 19 s on 4 vCPUs (AMD EPYC).", "Together these used 79 vCPU-minutes."]}}